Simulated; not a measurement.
{"formula": "Ta3V2Ru", "space_group": "P4/mmm", "property": "Mössbauer parameters", "of": {"nucleus": "99Ru"}, "method": {"name": "r²SCAN", "program": "dft", "known_error": "In our tests its isomer shifts missed 11 measured ones by 0.06 mm/s on average, of a range of 1.9."}, "notes": ["The parameters are for atoms at rest. Velocities are for the γ ray of 89.4 keV. The coupling is eQVzz, for the excited level's tabulated quadrupole moment Q of +231 mb (Stone, IAEA, INDC(NDS)-0833, 2021).", "The isomer shift is against Ru metal, from the density at the nucleus by a straight line that is fitted to the measured shifts of 11 sites. Four of those are complex ions, which we calculated in salts of our own choice. We haven't compared this nucleus's calculated couplings with measured ones.", "Spin–orbit coupling is left out, which can move the gradients at and beside Ta. In our tests it moved some heavy elements' by next to nothing, and Bi's in Bi₂Se₃ by over half."], "values": {"sites": {"Ru": {"isomer_shift_mm_per_s": 0.01, "quadrupole_coupling_mm_per_s": -0.41, "Vzz_1e21_V_per_m2": -5.28, "asymmetry": 0, "Vzz_axis": "along c"}}}, "structure": {"cell": {"a": 3.135, "c": 9.528}, "sites": [["Ta", "1a", 0, 0, 0], ["Ta", "2g", 0, 0, 0.3311], ["V", "2h", 0.5, 0.5, 0.1664], ["Ru", "1d", 0.5, 0.5, 0.5]], "relaxed_in": "r²SCAN", "starting_structure": "a calculated one from the Alexandria database"}, "ground_state": {"method": "r²SCAN", "program": "dft", "energy_above_hull_meV_per_atom": 56, "magnetic_order": "none"}, "notes_on_the_results": {"notes": ["By Löwdin's projections, Ru's d orbitals hold 7.35 electrons, and dxy + dx²−y² − (dxz + dyz)/2 − dz² is +0.04, with z along the axis of Vzz. These counts move charge from anions to cations, so they compare only between sites with like neighbours, and to about 0.03 electron. A positive imbalance makes Vzz more positive, but uneven p orbitals, which aren't counted, often outweigh it."]}, "run_times": {"this_property": ["r²SCAN single point with electric field gradients (6 atoms, 4,056 k-points): 9 s on 16 vCPUs (AMD EPYC).", "r²SCAN single point with electric field gradients (6 atoms, 1,960 k-points): 18 s on 4 vCPUs (AMD EPYC).", "r²SCAN single point (6 atoms, 968 k-points): 16 s on 4 vCPUs (AMD EPYC).", "Together these used 4.7 vCPU-minutes."]}}